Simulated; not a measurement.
{"formula": "ZrCo3B2", "space_group": "P6/mmm", "property": "surface energy and work function", "of": {"face": "(1 0 -1 1)", "terminations": ["Co, with B at 0.41 Å beneath it as cut", "B, with ZrCo2 at 0.81 Å beneath it as cut"]}, "method": {"name": "r²SCAN on a slab", "program": "dft", "known_error": "In our r²SCAN tests, work functions were 0.2 eV too low on average and up to 0.7 (37 faces of 16 crystals), and five elements' mean surface energies within 21% of measurement; compounds' are untested."}, "notes": ["The slab has no spin, so any moment that Co would take up at the face is left out.", "The surface stress is rough: in our test on one face of a metal, it went from 0.8 to 1.9 N/m with the mesh and the thickness.", "The slab's two sides differ, so its energy and stress are their means, and any pair of numbers is in the order of the terminations.", "The slab is bare and stoichiometric. A learned potential (PET-OMat) chose its cut and starting positions, from which r²SCAN relaxed it, with its middle held. A reconstruction may have been missed, and no other thickness was tried.", "The remaining notes are on the crystal's structure and ground state.", "A real form can lie above another if it is made at high pressure or temperature. DFT can also misrank two forms, as r²SCAN puts rutile above anatase, and hcp Co above bcc.", "r²SCAN puts the magnetic metals Cr, Fe and Co too low in energy beside many of their compounds, so one that has been made can seem unstable, most of all where that element is among its competing phases."], "caution": "The crystal's structure or ground state is in some doubt; see the notes after the results.", "structure": {"cell": {"a": 4.834, "c": 3.008}, "sites": [["Zr", "1a", 0, 0, 0], ["Co", "3g", 0.5, 0, 0.5], ["B", "2c", "1/3", "2/3", 0]], "relaxed_in": "r²SCAN", "starting_structure": "a calculated one from the Materials Project", "slab": {"atoms": 30, "thickness_A": 12.2, "surface_cell": {"a": 4.83, "b": 5.69, "gamma": 64.9}}}, "values": {"mean_surface_energy_J_per_m2": 2.98, "work_function_eV": [4.57, 4.42], "mean_tensile_surface_stress_averaged_over_directions_N_per_m": 1.6, "outer_atoms_move_out_from_slab_middle_A": [{"Co": -0.26}, {"B": -0.22}]}, "ground_state": {"method": "r²SCAN", "program": "dft", "energy_above_hull_meV_per_atom": 57, "magnetic_order": "none"}, "notes_on_the_results": {"notes": ["The cut breaks 24.1 Co–B (2.05 Å), 24.1 Zr–Co (2.85 Å), 8.0 Co–Co (2.42 Å), 8.0 Zr–B (2.79 Å) and 4.0 Zr–Zr (3.01 Å) bonds per nm², for the two new faces together.", "Another cut of this face gives 2.93 J/m².", "The remaining notes are on the crystal's structure and ground state.", "Another structure of this formula, one from the Materials Project in space group R-3m, lies 10 meV per atom below the crystal."]}, "run_times": {"this_property": ["The learned potential PET-OMat, first guess at the structure, which DFT may not use (6 atoms): 10 s on 4 vCPUs (AMD EPYC).", "The learned potential PET-OMat, screening and relaxations of candidate slabs, 3 runs (at most 112 atoms): from 68 s (1 face) to 6.8 min (11 faces) on 16 vCPUs (AMD EPYC), summing to 9.2 min.", "r²SCAN relaxation in a fixed cell, 4 runs (cell with vacuum): from 33 s (30 atoms, 64 k-points, 5 steps) to 81 s (60 atoms, 32 k-points, 6 steps) on 16 vCPUs (AMD EPYC), summing to 3.6 min.", "r²SCAN single point, 5 runs: from 20 s (12 atoms, 1,944 k-points) to 96 s (60 atoms, 72 k-points, cell with vacuum) on 16 vCPUs (AMD EPYC), summing to 4.7 min.", "r²SCAN single point, 3 runs: from 13 s (6 atoms, 3,168 k-points) to 75 s (12 atoms, 1,728 k-points) on 4 vCPUs (AMD EPYC), summing to 2.3 min.", "Together these used 4.8 vCPU-hours.", "These runs were for 4 cuts of its faces together."]}}